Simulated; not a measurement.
{"formula": "C20H24CdCl2N8", "space_group": "P-1", "property": "band gap", "method": {"name": "HSE06, without phonons or spin–orbit coupling, but for the values that name the coupling", "program": "dft", "known_error": ""}, "notes": ["HSE06's band edges were sought on its k-mesh, at points where the ground state's bands lie at or near their edges, and where its own levels pointed to a narrower gap. So a place that symmetry doesn't fix is usually taken from those bands, and is only rough.", "Coordinates of k are in the reciprocal axes of the conventional cell."], "values": {"band_gap_eV": 3.77, "gap_type": "indirect, but nearly direct", "valence_top_at": "zone-boundary point k = (0.5, 0.5, 0)", "conduction_bottom_at": "near k = (0.39, 0.4, 0.25)", "least_direct_gap_eV": 3.78, "least_direct_gap_at": "zone-boundary point k = (0.5, 0.5, 0)", "band_gap_with_spin_orbit_eV": 3.77}, "structure": {"cell": {"a": 7.77, "b": 8.561, "c": 10.309, "alpha": 68.16, "beta": 68.64, "gamma": 63.93}, "sites": [["Cd", "1a", 0, 0, 0], ["C", "2i", 0.0563, 0.5325, 0.7725], ["C", "2i", 0.1374, 0.1226, 0.6559], ["C", "2i", 0.1309, 0.3662, 0.1592], ["C", "2i", 0.1392, 0.2413, 0.0973], ["C", "2i", 0.1991, 0.6796, 0.84], ["C", "2i", 0.2216, 0.5552, 0.7736], ["C", "2i", 0.2308, 0.1936, 0.5175], ["C", "2i", 0.3758, 0.1057, 0.7488], ["C", "2i", 0.402, 0.223, 0.4951], ["C", "2i", 0.4807, 0.1767, 0.6123], ["N", "2i", 0.0205, 0.78, 0.9025], ["N", "2i", 0.2086, 0.0817, 0.7694], ["N", "2i", 0.3006, 0.382, 0.1558], ["N", "2i", 0.3446, 0.8073, 0.4034], ["H", "2i", 0.0038, 0.0965, 0.6782], ["H", "2i", 0.0698, 0.4354, 0.7221], ["H", "2i", 0.1719, 0.2235, 0.4272], ["H", "2i", 0.2811, 0.1571, 0.0458], ["H", "2i", 0.324, 0.701, 0.8444], ["H", "2i", 0.2884, 0.7344, 0.4987], ["H", "2i", 0.2869, 0.5042, 0.1593], ["H", "2i", 0.3686, 0.4741, 0.7258], ["H", "2i", 0.3199, 0.8022, 0.315], ["H", "2i", 0.4308, 0.0669, 0.8432], ["H", "2i", 0.4203, 0.3319, 0.0795], ["H", "2i", 0.4771, 0.2768, 0.3871], ["Cl", "2i", 0.3213, 0.7861, 0.0971]], "relaxed_in": "r²SCAN+rVV10", "starting_structure": "a measured one from the Crystallography Open Database"}, "ground_state": {"method": "r²SCAN+rVV10", "program": "dft", "energy_above_hull_meV_per_atom": 166, "band_gap_eV": 2.94, "magnetic_order": "none"}, "notes_on_the_results": {"notes": ["At their nearest, the two edges' k-points lie 0.24 Å⁻¹ apart.", "Spin–orbit coupling doesn't change the gap in r²SCAN on this structure, and so is taken not to change HSE06's.", "The remaining notes are on the crystal's structure and ground state.", "Its volume ends 6% smaller than in the measured structure from which it began. The calculation leaves out thermal and zero-point expansion."]}, "run_times": {"this_property": ["HSE06 single point with band energies (55 atoms, 3×3×3 k-mesh, bands at 8 k-points): 41 s on 32 vCPUs (Intel Xeon).", "r²SCAN single point, 2 runs (55 atoms): 9 s (3×3×3 k-mesh) and 22 s (80 k-points) on 16 vCPUs.", "r²SCAN single point with band energies, 3 runs (55 atoms, 3×3×3 k-mesh): from 11 s (bands at 30 k-points) to 19 s (bands at 94 k-points) on 16 vCPUs (AMD EPYC), summing to 48 s.", "r²SCAN+SOC single point with band energies (55 atoms, 3×3×3 k-mesh, with a search for the band edges over many further k-points): 23 s on 16 vCPUs (AMD EPYC).", "Together these used 49 vCPU-minutes.", "Of these, the runs added for a study of the band edges with spin–orbit coupling (methods run: r²SCAN, r²SCAN+SOC) used 27 vCPU-minutes.", "A calculation may also rest on runs that weren't added for it."]}}